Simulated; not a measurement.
{"formula": "SrCa7Mn5Ti3O24", "space_group": "Cm", "property": "Bader charges", "method": {"name": "r²SCAN+U (U = 1.7 eV on Mn and 1.4 eV on Ti), with Bader's analysis of the density", "program": "our DFT code", "known_error": "In our tests on over 100 crystals, our DFT code's and VASP's mean charges of an element differed by 0.01 e in the median, and by about 0.3 e at most, in perchlorates, where our DFT code's match a calculation with all the electrons."}, "notes": ["Sites are numbered by element in the order of the structure's list, and are given only where an element's atoms differ by 0.05 e or more.", "A Bader charge is not an oxidation state: in a salt it's usually smaller, and in an alloy it also counts how the atoms share the space.", "Our own script averages the atoms' charges, and gives any maximum of the density on a bond between two like atoms of a non-metal or metalloid to those atoms.", "The remaining notes are on the crystal's structure and ground state.", "In our tests on oxides, the gap in r²SCAN with a U missed measured ones by 0.5 eV on average, and was about as often too wide as too narrow.", "r²SCAN+U can choose the wrong magnetic order, or give one to a crystal that really has none."], "caution": "The crystal's structure or ground state is in some doubt; see the notes after the results.", "structure": {"cell": {"a": 10.748, "b": 10.671, "c": 7.506, "beta": 90.05}, "sites": [["Sr", "2a", 0.0015, 0, 0.0005], ["Ca", "2a", -0.0056, 0, 0.5084], ["Ca", "2a", 0.4926, 0, 0.5091], ["Ca", "2a", 0.5024, 0, 1.0011], ["Ca", "4b", 0.2513, 0.2457, 0.5091], ["Ca", "4b", 0.2444, 0.2485, 1.0011], ["Mn", "2a", 0.2493, 0, 0.2564], ["Mn", "2a", 0.2495, 0, 0.7539], ["Mn", "2a", 0.7465, 0, 0.7537], ["Mn", "4b", 0.4984, 0.2486, 0.7538], ["Ti", "2a", 0.7467, 0, 0.256], ["Ti", "4b", 0.4983, 0.2488, 0.2563], ["O", "2a", 0.2106, 0, 0.506], ["O", "2a", 0.2859, 0, 0.0035], ["O", "2a", 0.7783, 0, -0.0012], ["O", "2a", 0.7085, 0, 0.5099], ["O", "4b", 0.1227, 0.3749, 0.2139], ["O", "4b", 0.1224, 0.3752, 0.7994], ["O", "4b", 0.1279, 0.1283, 0.7882], ["O", "4b", 0.129, 0.1259, 0.2232], ["O", "4b", 0.3723, 0.1223, 0.294], ["O", "4b", 0.3732, 0.3748, 0.71], ["O", "4b", 0.3737, 0.3749, 0.2948], ["O", "4b", 0.3745, 0.124, 0.7131], ["O", "4b", 0.4619, 0.251, -0.0008], ["O", "4b", 0.5345, 0.2456, 0.5101]], "relaxed_in": "r²SCAN+U (U = 1.7 eV on Mn and 1.4 eV on Ti)", "starting_structure": "a calculated one from the Materials Project"}, "values": {"mean_charges_e": {"Sr": 1.6, "Ca": 1.61, "Mn": 2.02, "Ti": 2.38, "O": -1.26}, "charges_of_unlike_sites_e": {"O1": -1.2, "O2": -1.22, "O3": -1.25, "O4": -1.26, "O5": -1.31, "O6": -1.21, "O7": -1.23, "O8": -1.27, "O9": -1.27, "O10": -1.23, "O11": -1.33, "O12": -1.22, "O13": -1.27, "O14": -1.25}, "mean_basin_volumes_Å3": {"Sr": 14.4, "Ca": 11.3, "Mn": 6.6, "Ti": 6.5, "O": 11.9}}, "ground_state": {"method": "r²SCAN+U", "program": "our DFT code", "energy_above_hull_meV_per_atom": 22, "magnetic_order": "ferrimagnetic", "kind_of_order_is_decided_in_this_method": false}, "notes_on_the_results": {"notes": ["The remaining notes are on the crystal's structure and ground state.", "The crystal's relaxation moved far from the starting structure.", "The magnetic order is undecided, since the lowest states are too close to rank with confidence.", "The gap depends on the order: in r²SCAN+U and on the same k-points, another state, with opposed spins and no net moment, has a gap that is 0.24 eV wider."]}, "run_times": {"this_property": ["Our DFT code, r²SCAN+U single point with Bader charges (40 atoms, 96 k-points, spin-polarised): 2.5 min on 16 vCPUs (Intel Xeon)."]}}